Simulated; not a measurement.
{"formula": "AsI3", "space_group": "R-3", "property": "an error bar on a formation energy", "method": {"name": "BEEF-vdW's ensemble, starting from the crystal as relaxed in r²SCAN+rVV10", "program": "VASP 6.6.1", "settings": {"compare": "elements"}, "run_in": "BEEF-vdW", "as_run": ["Energies in BEEF-vdW, by VASP. Each spread is one standard deviation over its ensemble of functionals, with the structures and densities held.", "The crystal was relaxed again in BEEF-vdW, and its volume grew by 28.2%."], "by_quantity": ["formation energy: BEEF-vdW, with its ensemble's spread"], "in_general": "The crystal, its elements and competing phases are relaxed in BEEF-vdW, a trained functional with an ensemble of variants (Wellendorff et al., 2012). Of our 124 nonmagnetic compounds, 65% had a measured enthalpy within one spread. BEEF-vdW's formation enthalpies were 0.18 eV per atom too shallow for insulators, 0.12 for carbides, nitrides and borides, and about right for intermetallics. The spread misses errors that all variants share, as in NiO. VASP gives the energies, their parts, forces and stresses, and ASE makes the ensemble's members from the parts. Our own scripts step the structures to their minima, take differences between phases, and work out the members' spread and shares."}, "notes": ["Energies in BEEF-vdW, by VASP. Each spread is one standard deviation over its ensemble of functionals, with the structures and densities held.", "It wasn't set against any competing phase."], "caution": "Some of these results are doubtful; see the notes after them.", "structure": {"cell": {"a": 7.156, "c": 20.419}, "sites": [["As", "6c", 0, 0, 0.1824], ["I", "18f", 0.0055, 0.3251, 0.7495]], "relaxed_in": "r²SCAN+rVV10", "starting_structure": "a measured one from the Crystallography Open Database"}, "values": {"formation_energy_in_BEEF-vdW_in_eV_per_atom": "-0.205 (relaxed again to a c axis 13% longer than its ground state's)", "spread_of_the_formation_energy_over_BEEF-vdW's_ensemble_in_eV_per_atom": "0.038 (relaxed again to a c axis 13% longer than its ground state's)"}, "notes_on_the_results": {"notes": ["The crystal was relaxed again in BEEF-vdW, and its volume grew by 28.2%.", "Formation energy: −0.205 eV per atom, with a spread of 0.038, from grey As (space group R-3m) and solid I₂ (space group Cmce).", "In BEEF-vdW the crystal relaxed again to a c axis 13% longer than its ground state's. So a difference from a value for the ground state's structure may be partly the structure's."], "on_the_method": {"uncertainty_of_the_calculation": {"formation energy": "0.04 eV per atom"}}}, "run_times": {"this_calculation": ["VASP, BEEF-vdW single point (8 atoms, 16 k-points, light settings): 24 s on 16 vCPUs (AMD EPYC).", "The learned potential PET-OMat, finite-difference Hessian to precondition DFT's relaxation, 3 runs (8 atoms): 12 to 13 s each on 4 vCPUs (AMD EPYC), summing to 37 s.", "VASP, BEEF-vdW relaxation, 3 runs (8 atoms): from 2.2 min (16 k-points, 3 steps) to 6.8 min (16 k-points, 10 steps) on 16 vCPUs (AMD EPYC), summing to 13 min.", "VASP, BEEF-vdW single point with its error ensemble, 3 runs: from 17 s (2 atoms, 320 k-points) to 63 s (8 atoms, 4×4×4 k-mesh) on 16 vCPUs, summing to 1.8 min.", "Together these used 4.1 vCPU-hours."]}}